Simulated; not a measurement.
{"formula": "KRu2O8", "space_group": "C2/m", "property": "magnetic ground state among collinear orders", "method": {"name": "r²SCAN", "program": "dft", "known_error": "On oxides and halides that come out as metals without a U in our tests, it told rightly whether a magnet has a net moment or is an antiferromagnet in 25 of 44, and gave moments to 32 of 38 that have no magnetic order. Its competing phases and elements may have used any of our builds. Put on one zero, their energies agreed within 0.13 meV per atom in nine of ten, but about one magnetic run in fifty ended in another state."}, "notes": ["The moments are spins alone, and a site's is that within a sphere whose radius is about 0.4 of its atom's shortest bond.", "A label such as O1 counts that element's sites, in the structure's order.", "The polarisation is averaged over about 0.1 eV.", "Without a U, r²SCAN can turn an insulating oxide or halide with moments into a metal.", "r²SCAN can give a metal moments that are too large, or that the real one lacks, and can choose the wrong order."], "caution": "Some of these results are doubtful; see the notes after them.", "values": {"magnetic_order": "ferromagnetic", "kind_of_order_is_decided_in_this_method": true, "net_moment_μB_per_formula_unit": 1.0, "magnetisation_T": 0.062, "site_moments_μB": {"Ru": 0.2, "O1": 0.04, "O2": 0.04, "O3": 0.04}, "spin_polarisation_at_fermi_level_percent": 100, "whole_band_gap_of_the_insulating_spin_eV": 2.91, "list_of_orders": [{"order": "parallel spins", "energy_meV_per_magnetic_atom": 0}, {"order": "spins opposed in none of the Ru–Ru pairs at 4.15 Å, none at 4.33 Å, all at 4.75 Å and none at 5.48 Å", "energy_meV_per_magnetic_atom": 6.8}, {"order": "spins opposed in half of the Ru–Ru pairs at 4.15 Å, none at 4.33 Å, half at 4.75 Å and none at 5.48 Å", "energy_meV_per_magnetic_atom": 9.5}, {"order": "spins opposed in none of the Ru–Ru pairs at 4.15 Å, all at 4.33 Å, none at 4.75 Å and none at 5.48 Å", "energy_meV_per_magnetic_atom": 10.8}, {"order": "spins opposed in all of the Ru–Ru pairs at 4.15 Å, none at 4.33 Å, none at 4.75 Å and none at 5.48 Å", "energy_meV_per_magnetic_atom": 13.6}]}, "structure": {"cell": {"a": 10.837, "b": 5.48, "c": 6.82, "beta": 112.43}, "sites": [["K", "2a", 0, 0, 0], ["Ru", "4i", 0.2108, 0, 0.6973], ["O", "4i", 0.1602, 0, 0.4269], ["O", "4i", 0.3804, 0, 0.812], ["O", "8j", 0.1485, 0.2484, 0.7774]], "relaxed_in": "r²SCAN", "starting_structure": "a calculated one from the Alexandria database"}, "ground_state": {"method": "r²SCAN", "program": "dft", "energy_above_hull_meV_per_atom": 57}, "notes_on_the_results": {"notes": ["By their coarse meshes of k-points, the list's energies can be several meV off.", "This is the lowest state found from 14 collinear starts. The list's distances and energies, per Ru, are from rougher runs with fewer k-points, on the structure relaxed from parallel spins. With the full k-points, and relaxed only where that promised a gain, the best other state lies 6.9 meV per Ru higher. The list leaves out further states, from +13.8 up.", "The ground state's Fermi level lies about 0.2 eV above a gap of about 2.5 eV, with 1 electron between them for every 11 atoms. It is a half-metal, with its gap in the minority spin."]}}